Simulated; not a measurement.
{"series": "Guests in place of Ni at the (111) twin boundary of NiSi (MnP type)", "what_changes": "the guest", "about": "These values are gathered from the members' own records, and the series may have further members that aren't given here. A pair of members is compared in the methods that have both. The methods disagree on it if two put it in opposite orders, each by more than any stated margin, and it's otherwise too close to tell if one is within that margin. Signs are counted likewise. A percentage is null where the mean size is within the margin. Agreement between methods doesn't show that they're right.", "quantities": [{"quantity": "segregation energy, in eV: the guest's lowest form at the boundary less its lowest in the bulk, so negative where it's bound", "methods_and_checks": [{"for": ["Al in place of Ni", "Si in place of Ni", "P in place of Ni", "S in place of Ni", "Cl in place of Ni", "Ti in place of Ni", "Cu in place of Ni", "Ru in place of Ni"], "about": "r²SCAN relaxations, from a learned potential's search, with the other methods as single points on those structures, scaled to their own lattices. They're at 0 K, with one guest in a small periodic cell. A guest is kept to its named sort of site, in the bulk too, though it may prefer another. In our tests on 6 cases in conducting compounds, twice the area moved the lowest segregation energy by 0.03 eV on average (3% of the mean size, and at most 0.05 eV), and the change in the work of separation by 0.02 eV on average (2% of the mean size, and at most 0.03 eV). Harder searches on other potentials found a form over 0.05 eV lower, in the bulk or at the boundary, in 1 of 20 random cases, and on the faces in 1 of 20. The wider cells were of NiAl, RuAl and TiN, the searches were in those, ZrN and TaN, and neither had a silicide or an antisite. Too few measurements could be compared to pass or fail our segregation energies in conducting compounds. Against the only one, a loosely measured free energy in NiAl, r²SCAN bound the guest too strongly, by 438% of the measured size."}, {"for": ["Mn in place of Ni", "Co in place of Ni"], "about": "r²SCAN relaxations, from a learned potential's search, with the other methods as single points on those structures, scaled to their own lattices. They're at 0 K, with one guest in a small periodic cell. A guest is kept to its named sort of site, in the bulk too, though it may prefer another. In our tests on 6 cases in conducting compounds, twice the area moved the lowest segregation energy by 0.03 eV on average (3% of the mean size, and at most 0.05 eV), and the change in the work of separation by 0.02 eV on average (2% of the mean size, and at most 0.03 eV). Harder searches on other potentials found a form over 0.05 eV lower, in the bulk or at the boundary, in 1 of 20 random cases, and on the faces in 1 of 20. The wider cells were of NiAl, RuAl and TiN, the searches were in those, ZrN and TaN, and neither had a silicide or an antisite. Too few measurements could be compared to pass or fail our segregation energies in conducting compounds. Against the only one, a loosely measured free energy in NiAl, r²SCAN bound the guest too strongly, by 438% of the measured size."}], "members": [{"member": "Al in place of Ni", "r²SCAN": -1.33, "PBEsol": -1.4, "RPBE": -1.16}, {"member": "Si in place of Ni", "r²SCAN": -1.32, "PBEsol": -1.43, "RPBE": -1.17}, {"member": "P in place of Ni", "r²SCAN": -1.47, "PBEsol": -1.35, "RPBE": -1.24}, {"member": "S in place of Ni", "r²SCAN": -1.69, "PBEsol": -1.56, "RPBE": -1.45}, {"member": "Cl in place of Ni", "r²SCAN": -1.81, "PBEsol": -1.76, "RPBE": -1.61}, {"member": "Ti in place of Ni", "r²SCAN": -1.51, "PBEsol": -1.46, "RPBE": -1.31}, {"member": "Mn in place of Ni", "r²SCAN": -0.33, "PBEsol": 0.01, "RPBE": -0.08}, {"member": "Co in place of Ni", "r²SCAN": 0.05, "PBEsol": 0.05, "RPBE": 0.04}, {"member": "Cu in place of Ni", "r²SCAN": -0.54, "PBEsol": -0.52, "RPBE": -0.49}, {"member": "Ru in place of Ni", "r²SCAN": -0.33, "PBEsol": -0.35, "RPBE": -0.24}], "agreement": {"margin": 0.05, "PBEsol against r²SCAN": {"on_each_member's_sign": {"agree": 8, "disagree": 0, "too_close_to_tell": 2}, "on_each_pair's_order": {"agree": 38, "disagree": 1, "too_close_to_tell": 6}, "mean_difference": 0.051, "mean_absolute_difference_as_percent_of_the_mean_size": 8.8, "mean_absolute_difference_in_changes_between_members_as_percent_of_their_mean_size": 18.1}, "RPBE against r²SCAN": {"on_each_member's_sign": {"agree": 9, "disagree": 0, "too_close_to_tell": 1}, "on_each_pair's_order": {"agree": 42, "disagree": 0, "too_close_to_tell": 3}, "mean_difference": 0.157, "mean_absolute_difference_as_percent_of_the_mean_size": 15.3, "mean_absolute_difference_in_changes_between_members_as_percent_of_their_mean_size": 13.0}}}, {"quantity": "change in the ideal work of separation, in eV for each guest, when the boundary is parted into two free faces, with the guest in its lowest form on or just under either face", "methods_and_checks": [{"for": ["Al in place of Ni", "Si in place of Ni", "P in place of Ni", "S in place of Ni", "Cl in place of Ni", "Ti in place of Ni", "Cu in place of Ni", "Ru in place of Ni"], "about": "r²SCAN relaxations, from a learned potential's search, with the other methods as single points on those structures, scaled to their own lattices. They're at 0 K, with one guest in a small periodic cell. A guest is kept to its named sort of site, in the bulk too, though it may prefer another. In our tests on 6 cases in conducting compounds, twice the area moved the lowest segregation energy by 0.03 eV on average (3% of the mean size, and at most 0.05 eV), and the change in the work of separation by 0.02 eV on average (2% of the mean size, and at most 0.03 eV). Harder searches on other potentials found a form over 0.05 eV lower, in the bulk or at the boundary, in 1 of 20 random cases, and on the faces in 1 of 20. The wider cells were of NiAl, RuAl and TiN, the searches were in those, ZrN and TaN, and neither had a silicide or an antisite. Too few measurements could be compared to pass or fail our changes to cohesion in conducting compounds. r²SCAN had the right sign for 0 of 2 guests that mechanical tests find to strengthen NiAl's boundaries, or for 2 of 2 with the guest left where the cut finds it. No other compound was checked."}, {"for": ["Mn in place of Ni", "Co in place of Ni"], "about": "r²SCAN relaxations, from a learned potential's search, with the other methods as single points on those structures, scaled to their own lattices. They're at 0 K, with one guest in a small periodic cell. A guest is kept to its named sort of site, in the bulk too, though it may prefer another. In our tests on 6 cases in conducting compounds, twice the area moved the lowest segregation energy by 0.03 eV on average (3% of the mean size, and at most 0.05 eV), and the change in the work of separation by 0.02 eV on average (2% of the mean size, and at most 0.03 eV). Harder searches on other potentials found a form over 0.05 eV lower, in the bulk or at the boundary, in 1 of 20 random cases, and on the faces in 1 of 20. The wider cells were of NiAl, RuAl and TiN, the searches were in those, ZrN and TaN, and neither had a silicide or an antisite. Too few measurements could be compared to pass or fail our changes to cohesion in conducting compounds. r²SCAN had the right sign for 0 of 2 guests that mechanical tests find to strengthen NiAl's boundaries, or for 2 of 2 with the guest left where the cut finds it. No other compound was checked."}], "members": [{"member": "Al in place of Ni", "r²SCAN": -1.26, "PBEsol": -1.18, "RPBE": -0.99}, {"member": "Si in place of Ni", "r²SCAN": -1.86, "PBEsol": -1.63, "RPBE": -1.56}, {"member": "P in place of Ni", "r²SCAN": -2.55, "PBEsol": -2.45, "RPBE": -2.24}, {"member": "S in place of Ni", "r²SCAN": -3.13, "PBEsol": -3.03, "RPBE": -2.81}, {"member": "Cl in place of Ni", "r²SCAN": -5.21, "PBEsol": -5.0, "RPBE": -4.84}, {"member": "Ti in place of Ni", "note": "A form that counts on the faces moves three or more of the host's atoms by over 0.6 Å in this narrow cell, so its energy may depend on the coverage. ", "r²SCAN": -0.32, "PBEsol": -0.25, "RPBE": -0.23}, {"member": "Mn in place of Ni", "r²SCAN": -0.32, "PBEsol": 0.37, "RPBE": 0.15}, {"member": "Co in place of Ni", "r²SCAN": 0.07, "PBEsol": 0.07, "RPBE": 0.07}, {"member": "Cu in place of Ni", "r²SCAN": -0.63, "PBEsol": -0.64, "RPBE": -0.58}, {"member": "Ru in place of Ni", "r²SCAN": 0.23, "PBEsol": 0.29, "RPBE": 0.19}], "agreement": {"margin": 0.05, "PBEsol against r²SCAN": {"on_each_member's_sign": {"agree": 9, "disagree": 1}, "on_each_pair's_order": {"agree": 42, "disagree": 2, "too_close_to_tell": 1}, "mean_difference": 0.153, "mean_absolute_difference_as_percent_of_the_mean_size": 9.9, "mean_absolute_difference_in_changes_between_members_as_percent_of_their_mean_size": 10.0}, "RPBE against r²SCAN": {"on_each_member's_sign": {"agree": 9, "disagree": 1}, "on_each_pair's_order": {"agree": 42, "disagree": 1, "too_close_to_tell": 2}, "mean_difference": 0.214, "mean_absolute_difference_as_percent_of_the_mean_size": 14.2, "mean_absolute_difference_in_changes_between_members_as_percent_of_their_mean_size": 10.5}}}]}